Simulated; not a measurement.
{"formula": "Tl3PaSb3S8", "space_group": "R-3m", "property": "electric field gradients and quadrupole couplings", "method": {"name": "r²SCAN+rVV10", "program": "dft", "known_error": "In our tests on 74 crystals, none a known magnet or with a U, 83 quadrupole couplings lay typically 10% from the measured ones, but small ones can be far off, and in four salts with nearly degenerate d orbitals Fe's Mössbauer splittings were mostly 1.6 to 3 times too large."}, "notes": ["The gradients are for atoms at rest. Vzz is the tensor's principal value of largest size. A coupling is the size of eQVzz/h, for the isotope's tabulated quadrupole moment Q (Stone, IAEA, INDC(NDS)-0833, 2021). A site's number counts its element's sites in the structure's order.", "Spin–orbit coupling is left out, which can move the gradients at and beside Tl, Pa and Sb. In our tests it moved some heavy elements' by next to nothing, and Bi's in Bi₂Se₃ by over half.", "We haven't compared a gradient at Tl with measurement, so the known error doesn't cover it.", "The gradients are those of the magnetic state, whose order, uneven filling of the orbitals or slight distortion can give a site a gradient or an asymmetry that the structure's symmetry forbids. Where it makes a site's atoms differ, the largest is given. An NQR line leaves out the hyperfine field of that order, which would split it.", "The remaining notes are on the crystal's structure and ground state.", "Few compounds of Pa have been made, so a missing competing phase is likelier than usual.", "A partly filled 5f shell has several states in r²SCAN, and a calculation can end in one that is up to 0.1 eV per atom above the lowest, with another gap and another ranking of the magnetic orders.", "r²SCAN puts the filled 5f levels of protactinium too high and the empty ones too low, which can close a gap.", "r²SCAN+rVV10 can give a metal moments that are too large, or that the real one lacks, and can choose the wrong order."], "caution": "Some of these results are doubtful; see the notes after them.", "values": {"sites": {"Tl": {"Vzz_1e21_V_per_m2": -7.93, "asymmetry": 0.6}, "Pa": {"Vzz_1e21_V_per_m2": null}, "Sb": {"Vzz_1e21_V_per_m2": 3.44, "asymmetry": 0.86, "Vzz_axis": "at right angles to c", "isotope": "121Sb", "quadrupole_coupling_size_MHz": 45.1, "highest_NQR_line_MHz": 12.2}, "S1": {"Vzz_1e21_V_per_m2": -0.77, "asymmetry": 0.04, "isotope": "33S", "quadrupole_coupling_size_MHz": 1.29, "highest_NQR_line_MHz": 0.646}, "S2": {"Vzz_1e21_V_per_m2": -8.66, "asymmetry": 0.08, "isotope": "33S", "quadrupole_coupling_size_MHz": 14.5, "highest_NQR_line_MHz": 7.27}}}, "structure": {"cell": {"a": 8.009, "c": 22.127}, "sites": [["Tl", "9d", 0.5, 0, 0.5], ["Pa", "3a", 0, 0, 0], ["Sb", "9e", 0.5, 0, 0], ["S", "6c", 0, 0, 0.2644], ["S", "18h", 0.1654, 0.8346, 0.0671]], "relaxed_in": "r²SCAN+rVV10", "starting_structure": "a calculated one from the Alexandria database"}, "ground_state": {"method": "r²SCAN+rVV10", "program": "dft", "energy_above_hull_meV_per_atom": 64, "magnetic_order": "antiferromagnetic"}, "notes_on_the_results": {"notes": ["In 10²¹ V/m², Vzz comes out as +14.6 (asymmetry 0.00) at Pa. That isn't given as a value, since the f shell may be partly filled, and this calculation can't be relied on for which of its orbitals are filled.", "By Löwdin's projections, Sb's p orbital along the axis of Vzz holds 0.72 electrons, and the two across it 0.76 each on average. These counts move charge from anions to cations, so they compare only between sites with like neighbours, and to about 0.03 electron. In our tests an imbalance of under 0.2 electron followed the gradient poorly.", "At Tl, S1 and S2, a coarser mesh of k-points may change the gradient by up to a quarter, or by 0.04 × 10²¹ V/m² where it is small.", "Where the asymmetry is near 1, Vzz's sign and axis say little.", "The remaining notes are on the crystal's structure and ground state.", "The ground state's moments on protactinium are the spins alone, without the orbital moments that spin–orbit coupling brings. The real moments on protactinium, and their order, may be quite different, or they may vanish.", "The ground state's bands, in r²SCAN+rVV10, touch or overlap only slightly, and that functional can close a real gap.", "Spin–orbit coupling takes the ground state's density of states at the Fermi level from 0.07 to 0.24 per eV per atom."]}, "run_times": {"this_property": ["r²SCAN+rVV10 single point with electric field gradients, 2 runs (30 atoms, spin-polarised): 2.9 min (72 k-points) and 3.0 min (144 k-points) on 16 vCPUs (Intel Xeon).", "r²SCAN+rVV10 single point (30 atoms, 108 k-points, spin-polarised): 2.1 min on 16 vCPUs (Intel Xeon).", "Together these used 2.2 vCPU-hours."]}}